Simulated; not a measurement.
{"formula": "Sr3Te2S", "space_group": "I4/mmm", "property": "point defect", "of": {"defect": "interstitial S"}, "method": {"name": "DD-RSH-CAM supercell at one k-point, with the atoms held where r²SCAN+rVV10 left them after a search in PBEsol, and corrected for its size", "program": "VASP 6.6.1, with our DFT code for the band gap and the permittivities, and pydefect 0.10.1 for the correction"}, "notes": ["Charges from 0 to −2 were calculated, in a supercell of 54 atoms whose images lie 13.7 Å apart. There, at one mean-value k-point, away from Γ, VASP relaxed nine defect structures with PBEsol, and then, with r²SCAN+rVV10, the best at each charge that the defect held. A relaxation stops, often at its first step in the second functional, once it is predicted to gain under 4 meV more in the first or 8 meV in the second, and that gain is counted. One that runs out of steps may have up to 50 meV left. The size correction (after Kumagai and Oba) uses a static permittivity of 10.3 to 15.3 by axis.", "Only its likeliest places were calculated, so a lower one may have been missed. Only the nearest neighbours are listed, so longer bonds may be left out.", "The remaining notes are on the crystal's structure and ground state.", "The gap in r²SCAN+rVV10 is typically 20 to 30% too narrow, by our tests.", "With spin–orbit coupling a gap in r²SCAN+rVV10 is usually too narrow, so it needn't be nearer the real one than the gap without."], "values": {"host_band_gap_eV": 3.03, "stable_charges": [0, -2], "further_charges_may_be_stable": true, "transition_levels": [{"charges": "0/-2", "above_valence_band_eV": 2.44, "below_conduction_band_eV": 0.59}]}, "structure": {"cell": {"a": 4.589, "c": 19.305}, "sites": [["Sr", "2a", 0, 0, 0], ["Sr", "4e", 0, 0, 0.3433], ["Te", "4e", 0, 0, 0.168], ["S", "2b", 0, 0, 0.5]], "relaxed_in": "r²SCAN+rVV10", "starting_structure": "a calculated one from the Alexandria database"}, "ground_state": {"method": "r²SCAN+rVV10", "program": "our DFT code", "energy_above_hull_meV_per_atom": 64, "magnetic_order": "none"}, "notes_on_the_results": {"notes": ["VASP then ran DD-RSH-CAM on three of the defect's structures and on the perfect cell, with the atoms held. Those are the states that were stable in r²SCAN or might become so, and the hybrid hasn't tested any other charge. The valence-band top is the perfect cell's highest level, moved by r²SCAN's step from its k-point to the true top, and the gap of 3.0 eV is DD-RSH-CAM's by our DFT code. These values leave out spin–orbit coupling, which narrows the ground state's gap by 0.26 eV. DD-RSH-CAM's share of exact exchange falls from 100% at short range to 20% at long range, which is the inverse of the crystal's electronic permittivity, and is half way between at 0.4 Å.", "As the Fermi level rises through the gap, the defect's charge goes from 0 to −2. (0/−2) lies 2.44 eV above the valence-band top and 0.59 eV below the conduction-band bottom. It takes more than one electron at once (negative U), and there the charge −1 lies 0.40 eV higher. No positive state was found to be stable in the gap.", "Counting from the valence-band top, the study from r²SCAN+rVV10's energies, in HSE06's gap of 2.5 eV, has (0/−2) at 2.06 eV. That puts (0/−2) 0.44 eV below HSE06's conduction-band bottom.", "At a charge of −2, it has 4 Sr at 2.76 to 2.97 Å and 2 S at 3.26 Å, and 2 S atoms have moved 0.9 Å away from it. At a charge of 0, it has 1 S at 2.12 Å, and one S atom has moved 1.1 Å away from it.", "No run was made at a positive charge, since the search stops where PBEsol shows no level of the defect's own for more holes, so such a state isn't ruled out."], "on_the_method": {"known_error": "This sort of defect wasn't checked systematically, but donors' levels deeper than 0.1 eV were 0.4 eV from measured ones on average, and anion vacancies' 0.2 eV."}}, "run_times": {"this_property": ["Our DFT code, r²SCAN DFPT permittivity and Born charges with their ground state (6 atoms, 72 k-points, further k-points of its own for the field's response): 47 s on 4 vCPUs (Intel Xeon).", "Our DFT code, RPA@r²SCAN dielectric matrix at one q-point with its ground state (6 atoms, 9 k-points, 848 empty bands, 150 eV screening cutoff): 35 s on 16 vCPUs (Intel Xeon).", "Our DFT code, DD-RSH-CAM single point (6 atoms, 75 k-points): 43 s on 16 vCPUs (Intel Xeon).", "Our DFT code, DD-RSH-CAM's screened stand-in single point with band energies (6 atoms, 75 k-points, bands at 3 k-points): 60 s on 16 vCPUs (Intel Xeon).", "Our DFT code, r²SCAN single point, 2 runs (6 atoms): 5 s (75 k-points) and 7 s (243 k-points) on 4 vCPUs (AMD EPYC).", "Our DFT code, r²SCAN single point with band energies, 4 runs (6 atoms): from 5 s (75 k-points, bands at 6 k-points) to 10 s (75 k-points, bands at 50 k-points) on 4 vCPUs, summing to 30 s.", "Our DFT code, HSE06 single point with band energies (6 atoms, 75 k-points, bands at 3 k-points): 66 s on 16 vCPUs (Intel Xeon).", "Our DFT code, r²SCAN DFPT Γ-point phonons, permittivity and Born charges with their ground state (6 atoms, 72 k-points, further k-points of its own for the field's response): 26 s on 16 vCPUs (Intel Xeon).", "pydefect, finite-size charge corrections, 8 runs: 2 to 3 s each on 4 vCPUs (AMD EPYC), summing to 19 s.", "Its runs, timed or not, include those on the perfect crystal, and the semilocal search for the defect's structures."]}}